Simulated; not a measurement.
{"material": "amorphous Zr₀.₇La₀.₃O₁.₈₅ on monolayer MoS₂", "family": "amorphous insulators on monolayer channels", "design": {"channel": "MoS2", "host": "Zr", "guest": "La", "share": 0.3, "nitrogen": 0}, "what": "band alignment of amorphous Zr₀.₇La₀.₃O₁.₈₅ and monolayer MoS₂, as the mean of 16 stacks", "method": "A stack is periodic, with one perfect trigonal prismatic sheet of 12 formula units between the two faces of a film of the insulator. The film was melted and quenched alone by the learned potential PET-MAD, with every mass set to 25 u, and four hydrogens on each face, which extra anions balance (two H₂O in an oxide). Restraints kept it within 21 Å, the anions apart, and each hydrogen on an anion near its face. That potential, with D3's dispersion, laid the sheet on the film and set the stack's height. Then r²SCAN+rVV10 relaxed its atoms for up to about eight steps at Γ, and r²SCAN at one other k-point lined up the sheet and the film's middle by the potentials at their atoms. The insulator's edges are medians over 6 cells of the glass alone, which PET-MAD quenched and r²SCAN relaxed. They are from PBE0 with 1/ε∞ of exact exchange, in one snapshot of PET-MAD's zero-point and 300 K vibrations. The sheet is cut from the 2H crystal, as r²SCAN+rVV10 relaxes that. Its edges are the free sheet's in HSE06, each moved as spin–orbit coupling moves r²SCAN's. The code is our DFT code, but for the crystal, the spin–orbit shifts and the glass's ε∞, which are VASP's. The optical permittivity is from r²SCAN in VASP.", "check_against_measurements": {"summary": "This method failed its check, against 20 barriers for holes by photoemission on MoS₂ and WS₂ of one or more layers. A change of insulator was 1.31 eV off (root mean square), where 0.5 was allowed and predicting no change gives 1.28. The values were 1.0 eV off, and the worst, one each of TiO₂ and ZnO, 2.5 eV. Three changes of channel on silica were 0.95 eV off, against 0.57. Six conduction edges by internal photoemission were from 0.4 eV too low to 1.4 eV too high. These figures are from before hydrogen was tethered to the anions in the melt. The channel's gap, which the barrier for electrons subtracts, is unchecked, as are the density, the permittivity and the bonds.", "properties": {}}, "caveats": ["The barriers rest on the dipoles of the film's faces, which the potential and the assumed amount of hydrogen set, and the standard errors leave that out. The potential feels no long-range field, and nothing keeps a film unpolarised. So a stack's barriers are for the film's middle, between faces whose own can differ by 2 eV. An insulator that is grown on a sheet may meet it quite differently, and its screening of the sheet's gap isn't included.", "A stack has a gap if r²SCAN gives it over 0.3 eV at its one k-point. The others are averaged in, and the mean is unsound if they are the majority.", "By our own rule, a cell is partly crystallised if its cations' strongest Bragg peak is over half a perfect crystal's. Glassy ones have 0.15 to 0.4 of it, and some lie between.", "The hybrid's gaps of these glasses can miss those of real films by about 2 eV either way. Silica's is 9.9 eV against a measured 8.9 (Afanas'ev and Stesmans, 2000).", "The quick quench leaves defects in some films, such as molecules of water, or silicon with under four anions."], "against_photoemission": "This very pair wasn't compared. In the check's ZrO₂ on monolayer MoS₂, the barrier for holes is 1.51 eV below one group's measured value. In the check's ZrO₂ on multilayer MoS₂, the barrier for holes is 0.23 eV above one group's measured value. Those two groups' measurements conflict by about 1.7 eV, once the calculated change with thickness is allowed for. This design may miss by another amount.", "percent_of_stacks_with_a_gap": 100.0, "channel_gap_ev": 2.088, "values": {"electron_barrier_ev": 2.478, "hole_barrier_ev": 1.16, "insulator_gap_ev": 5.726, "density_g_cm3": 5.411, "optical_permittivity": 4.27}, "standard_errors_of_sampling": {"electron_barrier_ev": 0.105, "hole_barrier_ev": 0.112, "insulator_gap_ev": 0.12, "density_g_cm3": 0.083, "optical_permittivity": 0.081}, "standard_deviation_between_stacks_ev": 0.343, "with_the_glass_edges_from": {"r2scan": {"electron_barrier_ev": 1.958, "hole_barrier_ev": 0.262}, "hse06": {"electron_barrier_ev": 2.32, "hole_barrier_ev": 0.954}, "dielectric_dependent_pbe0_at_rest": {"electron_barrier_ev": 2.652, "hole_barrier_ev": 1.271}}, "partly_crystallised_but_counted_with_the_rest": {"stacks": "0 of 16", "cells_of_the_glass": "0 of 6"}, "estimate_for_four_sheets": {"how": "No such stack was calculated. Four free sheets' edges are placed by the potentials at their outermost sheet's atoms, in the monolayer's line-up. They are from a 6×6 k-mesh, which can widen the gap by about 0.1 eV.", "electron_barrier_ev": 2.486, "hole_barrier_ev": 1.7, "channel_gap_ev": 1.541}, "definitions": "The barrier for holes is the channel's valence edge less the insulator's, and that for electrons is the insulator's conduction edge less the channel's. By our own rule, the glass's valence edge passes over one filled level for every 20 anions, which in oxides usually puts it 0.2 to 0.7 eV under the highest, and with nitrogen can put it further. Its conduction edge passes over up to as many empty levels that are spread over fewer than ten atoms.", "run_times": ["r²SCAN and HSE06 on the channel in our DFT code, 2 runs (3 to 12 atoms): 8 to 30 s each on 16 vCPUs (AMD EPYC, Intel Xeon).", "melt, quench and vibrations of the glass with PET-MAD, 6 runs (97 atoms): 1,274 to 2,112 s each on 4 vCPUs (AMD EPYC, Intel Xeon).", "r²SCAN relaxation of the glass in our DFT code, 6 runs (97 atoms): 145 to 419 s each on 16 vCPUs (AMD EPYC).", "levels of the glass in our DFT code, once with HSE06 and twice with dielectric-dependent PBE0, 6 runs (97 atoms): 240 to 477 s each on 16 vCPUs (AMD EPYC, Intel Xeon).", "melt and quench of the film with PET-MAD, 16 runs (126 atoms): 1,556 to 3,026 s each on 4 vCPUs (AMD EPYC).", "relaxation of the sheet on the film with PET-MAD and D3, 16 runs (162 atoms): 496 to 998 s each on 4 vCPUs (AMD EPYC).", "r²SCAN+rVV10 relaxation of the stack in our DFT code, 16 runs (162 atoms): 68 to 155 s each on 16 vCPUs (AMD EPYC, Intel Xeon)."]}